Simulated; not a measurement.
{"formula": "Lu3Ni8Al", "space_group": "P6_3/mmc", "property": "relaxed structure and formation energy", "method": {"name": "r²SCAN", "program": "dft", "known_error": "On alloys and other crystals with few anions or none in our tests, it missed measured formation enthalpies by 0.05 eV per atom and volumes by 1.5% on average. Its competing phases and elements may have used any of our builds. Put on one zero, their energies agreed within 0.13 meV per atom in nine of ten, but about one magnetic run in fifty ended in another state."}, "notes": ["A learned potential took the relaxation's first steps, and DFT finished it. No distortion of lower symmetry was looked for, except any that an order of spins or orbitals brings, so the crystal may be unstable against one.", "The hull is built from a list of measured and predicted phases of these elements, in the same method. Most of those were relaxed by a learned potential and then loosely by DFT, which in a few left the potential's cell as it was.", "In our tests the cohesive energies of 22 transition metals missed by 0.4 eV per atom on average, and a compound carries its elements' errors in proportion.", "The states at the Fermi level are averaged over about 0.1 eV.", "A label such as Lu1 counts that element's sites, in the structure's order.", "The formation energy is relative to hcp Lu (ferromagnetic in r²SCAN, unlike the real metal; the moments lower that metal by about 25 meV per Lu atom), ferromagnetic fcc Ni and fcc Al.", "The relaxed crystal is itself among the listed phases, one from the Materials Project."], "caution": "Some of these results are doubtful; see the notes after them.", "structure": {"cell": {"a": 4.952, "c": 15.711}, "sites": [["Lu", "2c", "1/3", "2/3", 0.25], ["Lu", "4f", "1/3", "2/3", 0.0413], ["Ni", "2a", 0, 0, 0], ["Ni", "2b", 0, 0, 0.25], ["Ni", "12k", 0.1656, 0.3312, 0.6258], ["Al", "2d", "1/3", "2/3", 0.75]], "relaxed_in": "r²SCAN", "before_relaxation": {"source": "a calculated one from the Materials Project", "space_group": "P6_3/mmc", "cell": {"a": 4.967, "c": 15.808}, "sites": [["Lu", "2c", "1/3", "2/3", 0.25], ["Lu", "4f", "1/3", "2/3", 0.0415], ["Ni", "2a", 0, 0, 0], ["Ni", "2b", 0, 0, 0.25], ["Ni", "12k", 0.1666, 0.3332, 0.6251], ["Al", "2d", "1/3", "2/3", 0.75]]}}, "values": {"formation_energy_eV_per_atom": -0.471, "energy_above_hull_meV_per_atom": 13, "cohesive_energy_eV_per_atom": 4.95, "band_gap_eV": 0.0, "states_at_fermi_level_per_eV_per_atom": 0.72, "unenhanced_sommerfeld_coefficient_mJ_per_K2_per_mol_of_atoms": 1.7, "density_g_per_cm3": 10.17, "volume_Å3_per_atom": 13.9, "magnetic_order": "none", "dimensions_of_bonding": 3, "is_polar": false, "nearest_neighbours_Å": {"Ni–Ni": 2.41, "Ni–Al": 2.42, "Lu–Ni": 2.81}, "neighbours": {"Lu1": "15 Ni (3 at 2.86 and 12 at 3.15 Å), 3 Al at 2.86 Å and 2 Lu at 3.28 Å", "Lu2": "12 Ni (6 at 2.81, 3 at 2.93 and 3 at 2.99 Å) and 4 Lu (3 at 3.14 and 1 at 3.28 Å)", "Ni1": "6 Ni at 2.43 Å and 6 Lu at 2.93 Å [icosahedron]", "Ni2": "6 Ni at 2.41 Å, 3 Lu at 2.86 Å and 3 Al at 2.86 Å", "Ni3": "6 Ni at 2.41 to 2.49 Å, 1 Al at 2.42 Å and 5 Lu (2 at 2.81, 1 at 2.99 and 2 at 3.15 Å) [icosahedron]", "Al": "9 Ni (6 at 2.42 and 3 at 2.86 Å) and 3 Lu at 2.86 Å"}, "lowest_mixture_of_other_formulas": [{"formula": "LuNi2", "space_group": "Fd-3m", "share_of_atoms": 0.5, "formation_energy_eV_per_atom": -0.464, "structure_is_from": "the Materials Project"}, {"formula": "LuNi4Al", "space_group": "Cmmm", "share_of_atoms": 0.5, "formation_energy_eV_per_atom": -0.504, "structure_is_by_analogy": true}], "energy_above_that_mixture_meV_per_atom": 13}, "notes_on_the_results": {"notes": ["Learned potentials relaxed some other structures of this formula and put them higher, and DFT didn't calculate them, so one may still be lower.", "No lower state came from starting with parallel or opposed spins."]}, "run_times": {"relaxation_and_ground_state": ["r²SCAN single point, 4 runs (24 atoms): from 18 s (144 k-points, light settings) to 54 s (50 k-points, spin-polarised) on 4 vCPUs (AMD EPYC), summing to 2.0 min.", "r²SCAN single point, 8 runs: from 15 s (24 atoms, 147 k-points, spin-polarised, light settings) to 80 s (48 atoms, 98 k-points, spin-polarised, light settings) on 16 vCPUs (AMD EPYC), summing to 5.2 min.", "r²SCAN relaxation (24 atoms, 192 k-points, 5 steps): 18 s on 16 vCPUs (AMD EPYC).", "r²SCAN single point with band energies (24 atoms, 192 k-points, bands at 87 k-points): 26 s on 16 vCPUs (AMD EPYC).", "Together these used 1.7 vCPU-hours."]}}